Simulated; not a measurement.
{"material": "amorphous Sb₂₄Ge₇Se₆₉", "family": "selector and phase-change alloys", "design": {"base": "Se", "second": "Ge", "second_percent": 7, "third": "Sb", "third_percent": 24, "fourth": null, "fourth_percent": 0}, "nominal_atomic_percent": {"Ge": 7.0, "Sb": 24.0, "Se": 69.0}, "method": "One cell of this glass, which learned potentials quenched from the melt and DFT then relaxed. One cell's values scatter about the glass's. The melts were cooled under a load, which was chosen to bring six trial glasses near their measured densities. So fast a quench leaves more disorder than a real glass has, and the composition may really crystallise or unmix. The cells were relaxed in r²SCAN+rVV10 at one k-point, without spin, first by VASP and then more tightly by our DFT code, which moved this cell's atoms by up to 0.24 Å. The density, the neighbours, the spectrum and HSE06's levels are our DFT code's, of the cells as it left them. The moduli, the formation energy and any dielectric constant are VASP's, of the cells as VASP had left them. A cell counts as relaxed if no force is over 0.15 eV/Å. A learned potential proposes how the ions follow a strain or a field, and directions in which it slides are pinned. That can leave one cell's modulus a fifth too high. The moduli are Voigt's averages, an upper bound. Neighbours are counted within 0.4 Å of the sum of their covalent radii but not across four-membered rings, and their means are over the atoms. The mean bond length averages each kind of bond's median. The formation energy is from the elements' crystals and molecules, whose runs had their own cutoff and k-meshes, with no correction. The electrons' responses are plain r²SCAN's. The spectrum is our DFT code's, of independent electrons on a 2×2×2 mesh, with the empty bands raised by HSE06's shift. Tauc's line is fitted where α is 100,000 to 400,000 per cm. The index is at 1550 nm, from that spectrum alone. The index leaves out the defects' absorption, below the Tauc gap or under 0.25 eV in r²SCAN. From that cut up to the foot of the range of Tauc's fit, or to 0.2 eV above the cut if that is higher, ε₂ is capped by a curve of Tauc's form, (1 − cut/E)², which is scaled to meet the spectrum there, so that ε₂ falls to zero with no step. That shape is a choice. The cut, and the share of ε₂ that the cap keeps, are the whole glass's. A nearly gapless cell's index can be a fifth from the others'. The gap between a cell's HSE06 levels is left out where its gap at Γ in r²SCAN+rVV10 is under 0.25 eV, as such a cell may have a lower state with spin.", "check_against_measurements": {"summary": "Against measurements on chalcogenide films and glasses, this method's mean error, and its root-mean-square error in a change, were: density 3% low and 4% (32 cases, and 1 with no value); Young's modulus 14% low and 20% (32 cases); index 7% high and 11% (18 cases); dielectric constant κ 4% high and 24% (8 cases, and 2 with no value); Tauc gap 22% low and 29% (27 cases). Over amorphous materials of all sorts, they were 1% high and 2% for 50 bond lengths, and 1% high and 13% for 53 coordination numbers. Between like materials the Tauc gap did no better than predicting no change. There were too few cases to judge dielectric constant κ. No formation energy or thermal conductivity was compared. The check didn't have the cap on the spectrum, or our DFT code's relaxation, spectra and levels, so the errors with those are untested.", "properties": {"density": {"bar": "met", "least_change_taken_as_resolved": "10%"}, "Young's modulus": {"bar": "missed, with an error in a change of 20%, against a bar of 13% and 44% for predicting no change", "least_change_taken_as_resolved": "22%"}, "refractive index": {"bar": "missed, with an error in a change of 11%, against a bar of 3.5% and 22% for predicting no change", "least_change_taken_as_resolved": "13%"}, "mean bond length": {"bar": "missed, with an error in a change of 2.7% among films, against a bar of 2% and 22% for predicting no change", "least_change_taken_as_resolved": "4%"}, "mean coordination number": {"bar": "missed, with an error in a change of 13% (15% among films), against a bar of 10% and 69% for predicting no change", "least_change_taken_as_resolved": "17%"}}, "failed": {"Tauc gap, between like materials": "an error in a change of 29%, against a bar of 9% and 24% for predicting no change"}}, "atoms_in_the_cell": {"Ge": 7, "Sb": 24, "Se": 69}, "density_g_per_cm3": 4.938, "youngs_modulus_gpa": null, "mean_coordination": 2.46, "mean_bond_length_angstrom": 2.538, "formation_energy_ev_per_atom": -0.135, "refractive_index": 2.979, "tauc_gap_ev": 1.305, "bulk_modulus_gpa": null, "shear_modulus_gpa": null, "hse06_gap_between_levels_at_gamma_ev": null, "failures": ["It gave no response to a field. As VASP had left it, its gap in r²SCAN is under 0.25 eV, which is too narrow for a finite field."], "structure_from_the_learned_potential": {"cubic_cell_side_angstrom": 14.326, "positions_angstrom": {"Ge": [[0.385, 3.472, 6.18], [1.179, 7.944, 10.442], [6.685, 4.768, 13.405], [3.205, 9.726, 8.085], [10.656, 8.329, 2.173], [2.54, 12.952, 9.646], [11.246, 3.864, 6.598]], "Sb": [[9.987, 12.445, 7.925], [3.22, 1.735, 8.157], [5.971, 8.222, 11.892], [7.683, 13.653, 4.847], [13.477, 13.416, 6.833], [5.021, 6.597, 1.721], [9.645, 9.474, 13.034], [8.664, 3.593, 10.286], [12.694, 5.781, 9.294], [12.986, 9.542, 4.74], [2.301, 2.362, 2.312], [5.108, 4.717, 5.918], [3.767, 12.25, 1.41], [4.836, 10.73, 4.761], [12.427, 10.986, 10.822], [12.263, 0.637, 10.89], [3.048, 1.161, 13.072], [8.29, 6.222, 7.507], [12.589, 14.08, 0.3], [8.762, 0.437, 1.595], [13.641, 7.639, 13.699], [1.368, 7.603, 2.628], [8.361, 10.009, 4.423], [5.801, 14.078, 11.32]], "Se": [[3.016, 9.172, 5.784], [12.455, 11.188, 7.649], [11.206, 0.288, 7.205], [8.512, 0.884, 10.435], [4.909, 2.097, 2.988], [1.527, 9.975, 11.699], [10.088, 8.034, 4.442], [6.586, 8.376, 7.487], [11.801, 10.801, 13.402], [4.8, 4.881, 11.892], [9.069, 3.397, 7.253], [11.146, 6.639, 13.465], [6.432, 7.281, 3.827], [2.848, 3.451, 0.061], [13.913, 12.973, 11.542], [10.777, 0.553, 13.021], [3.284, 7.667, 9.279], [4.878, 0.813, 4.965], [1.847, 1.709, 5.789], [5.203, 10.956, 8.517], [0.041, 7.331, 4.85], [13.858, 8.257, 8.815], [13.229, 2.192, 1.217], [5.876, 2.332, 6.588], [3.015, 5.648, 3.231], [8.41, 3.287, 12.948], [7.852, 14.223, 8.415], [3.925, 6.892, 12.81], [7.771, 11.35, 12.299], [0.518, 6.135, 11.831], [4.324, 13.16, 8.046], [13.096, 2.883, 7.823], [7.353, 5.276, 4.676], [12.717, 9.542, 2.072], [7.072, 12.914, 2.424], [7.434, 7.023, 13.695], [11.63, 6.178, 6.897], [0.115, 5.925, 1.105], [4.66, 9.677, 2.458], [10.863, 13.343, 2.079], [12.87, 3.352, 13.541], [13.663, 4.146, 4.151], [8.917, 9.617, 1.212], [4.675, 2.039, 10.708], [9.9, 12.063, 4.789], [10.261, 12.388, 10.554], [13.441, 12.915, 4.235], [1.967, 0.008, 1.091], [5.932, 10.336, 13.412], [6.236, 4.303, 1.359], [3.36, 12.748, 3.931], [1.331, 11.06, 8.809], [10.705, 6.1, 1.379], [8.256, 9.964, 7.031], [1.408, 11.16, 0.767], [2.152, 9.269, 13.945], [8.851, 6.65, 10.165], [11.597, 3.041, 4.384], [1.651, 5.307, 7.062], [3.495, 12.636, 11.75], [6.006, 5.204, 8.329], [8.68, 1.547, 3.987], [5.488, 0.442, 13.82], [14.186, 2.206, 11.974], [10.985, 7.657, 10.128], [0.672, 11.183, 4.659], [1.236, 0.576, 9.468], [11.196, 3.642, 10.535], [2.404, 4.105, 8.951]]}}, "structure_relaxed_by_dft": {"cubic_cell_side_angstrom": 14.4, "positions_angstrom": {"Ge": [[0.368, 3.62, 6.144], [1.208, 7.982, 10.498], [6.782, 4.732, 13.347], [3.349, 9.798, 8.249], [10.664, 8.312, 2.329], [2.546, 12.992, 9.689], [11.313, 3.916, 6.636]], "Sb": [[10.199, 12.64, 7.854], [3.187, 1.782, 8.281], [5.887, 8.256, 11.966], [7.555, 13.86, 4.782], [13.689, 13.144, 6.718], [5.404, 6.752, 1.606], [9.568, 9.57, 13.252], [8.725, 3.512, 10.164], [12.718, 5.946, 9.341], [13.288, 9.088, 4.842], [2.087, 2.463, 2.27], [5.223, 4.699, 5.871], [3.711, 12.275, 1.469], [4.809, 11.102, 4.893], [12.453, 10.979, 11.018], [12.263, 0.588, 10.927], [2.917, 1.182, 13.227], [8.369, 6.265, 7.525], [12.619, 14.31, 0.267], [8.793, 0.491, 1.563], [13.731, 7.645, 13.795], [1.683, 7.572, 2.414], [8.399, 10.186, 4.782], [5.658, 14.131, 11.402]], "Se": [[3.25, 9.298, 5.935], [12.312, 11.053, 7.555], [11.619, 0.295, 7.302], [8.506, 0.786, 10.228], [4.693, 2.212, 2.978], [1.532, 10.005, 11.774], [10.099, 8.222, 4.636], [6.818, 8.492, 7.677], [11.658, 11.038, 13.522], [4.807, 4.893, 11.928], [9.149, 3.335, 7.274], [11.229, 6.654, 13.692], [6.591, 7.349, 3.903], [2.858, 3.504, 0.062], [13.927, 13.02, 11.616], [10.755, 0.57, 13.039], [3.363, 7.711, 9.402], [4.681, 0.916, 4.924], [1.62, 1.689, 5.782], [5.303, 11.095, 8.741], [0.745, 7.227, 4.795], [14.018, 8.267, 8.781], [13.147, 2.428, 1.127], [5.94, 2.272, 6.491], [3.359, 5.681, 2.939], [8.404, 3.145, 12.854], [7.902, 14.124, 8.255], [3.969, 6.831, 13.007], [7.642, 11.385, 12.646], [0.504, 6.156, 11.851], [4.337, 13.192, 8.092], [13.192, 3.027, 7.859], [7.441, 5.276, 4.618], [12.802, 9.391, 2.251], [7.188, 12.974, 2.367], [7.601, 6.974, 13.502], [11.626, 6.259, 6.951], [0.125, 5.95, 1.136], [4.808, 9.952, 2.62], [10.982, 13.64, 2.162], [12.947, 3.478, 13.442], [13.599, 4.566, 4.263], [8.97, 9.646, 1.388], [4.6, 2.008, 10.67], [9.85, 12.376, 4.977], [10.234, 12.232, 10.489], [13.481, 12.678, 4.157], [1.826, 0.092, 1.104], [5.806, 10.258, 13.619], [6.398, 4.383, 1.261], [3.163, 12.918, 3.932], [1.389, 11.056, 8.908], [10.743, 6.078, 1.527], [8.647, 9.951, 7.366], [1.388, 11.179, 0.771], [2.178, 9.288, 14.019], [8.858, 6.506, 10.188], [11.655, 3.191, 4.395], [1.788, 5.298, 7.11], [3.442, 12.7, 11.835], [6.017, 5.348, 8.274], [8.567, 1.648, 3.914], [5.401, 0.531, 13.855], [14.209, 2.124, 11.998], [10.911, 7.659, 10.284], [0.67, 10.997, 4.727], [1.193, 0.489, 9.408], [11.26, 3.61, 10.455], [2.187, 4.057, 9.074]]}}, "structure_as_vasp_had_left_it": {"cubic_cell_side_angstrom": 14.377, "positions_angstrom": {"Ge": [[0.408, 3.547, 6.182], [1.226, 7.963, 10.483], [6.743, 4.735, 13.368], [3.345, 9.786, 8.209], [10.639, 8.31, 2.246], [2.559, 12.975, 9.69], [11.316, 3.958, 6.627]], "Sb": [[10.206, 12.61, 7.796], [3.205, 1.794, 8.293], [5.843, 8.236, 11.982], [7.576, 13.825, 4.839], [13.719, 13.222, 6.712], [5.261, 6.712, 1.661], [9.56, 9.513, 13.148], [8.718, 3.531, 10.211], [12.74, 5.912, 9.312], [13.182, 9.254, 4.776], [2.238, 2.542, 2.333], [5.241, 4.662, 5.864], [3.712, 12.304, 1.445], [4.831, 11.005, 4.86], [12.471, 10.966, 10.91], [12.232, 0.664, 10.895], [2.913, 1.16, 13.237], [8.36, 6.271, 7.526], [12.575, 14.208, 0.249], [8.763, 0.451, 1.578], [13.677, 7.632, 13.734], [1.55, 7.543, 2.458], [8.397, 10.133, 4.702], [5.689, 14.105, 11.388]], "Se": [[3.183, 9.271, 5.899], [12.394, 11.101, 7.55], [11.591, 0.327, 7.262], [8.506, 0.786, 10.208], [4.846, 2.224, 3.03], [1.529, 9.983, 11.772], [10.07, 8.131, 4.543], [6.776, 8.511, 7.688], [11.659, 10.973, 13.421], [4.818, 4.913, 11.88], [9.145, 3.393, 7.278], [11.163, 6.649, 13.572], [6.496, 7.306, 3.937], [2.818, 3.51, 0.032], [13.902, 13.033, 11.579], [10.712, 0.526, 12.999], [3.383, 7.707, 9.386], [4.791, 0.837, 4.946], [1.74, 1.665, 5.827], [5.317, 11.076, 8.644], [0.526, 7.267, 4.82], [14.02, 8.242, 8.759], [13.101, 2.304, 1.174], [5.903, 2.24, 6.613], [3.213, 5.626, 3.035], [8.404, 3.18, 12.901], [7.916, 14.142, 8.208], [3.905, 6.803, 12.984], [7.602, 11.345, 12.52], [0.491, 6.126, 11.809], [4.322, 13.213, 8.08], [13.175, 3.043, 7.88], [7.46, 5.258, 4.613], [12.764, 9.424, 2.151], [7.138, 12.944, 2.425], [7.498, 6.998, 13.628], [11.653, 6.288, 6.909], [0.058, 5.916, 1.106], [4.754, 9.889, 2.573], [10.904, 13.471, 2.112], [12.839, 3.431, 13.517], [13.676, 4.351, 4.204], [8.954, 9.668, 1.308], [4.6, 2.011, 10.696], [9.895, 12.285, 4.935], [10.216, 12.163, 10.428], [13.517, 12.79, 4.132], [1.883, 0.123, 1.171], [5.791, 10.286, 13.594], [6.296, 4.351, 1.295], [3.243, 12.908, 3.944], [1.394, 11.05, 8.891], [10.67, 6.081, 1.432], [8.606, 9.948, 7.301], [1.377, 11.224, 0.734], [2.128, 9.275, 14.034], [8.857, 6.52, 10.198], [11.653, 3.149, 4.4], [1.795, 5.295, 7.076], [3.475, 12.663, 11.831], [6.015, 5.335, 8.277], [8.607, 1.62, 3.941], [5.42, 0.536, 13.845], [14.162, 2.155, 12.045], [10.929, 7.642, 10.265], [0.693, 11.064, 4.658], [1.203, 0.506, 9.456], [11.245, 3.61, 10.515], [2.243, 4.098, 9.057]]}}, "notes_on_the_results": {"why_null": "Values of hse06_gap_between_levels_at_gamma_ev that aren't known to be sound are left out. Values of youngs_modulus_gpa, bulk_modulus_gpa and shear_modulus_gpa that aren't known to be sound are left out."}, "run_times": ["melt and quench on a learned NEP in LAMMPS, and an anneal on PET-MAD-S 1.6, 6 runs (100 atoms): 974 to 1,531 s each on 4 vCPUs (AMD EPYC).", "r²SCAN+rVV10 relaxation in our DFT code, 6 runs (100 atoms): 85 to 435 s each on 8 vCPUs (AMD EPYC, Intel Xeon).", "r²SCAN optical spectrum and HSE06 levels in our DFT code, 6 runs (100 atoms): 121 to 295 s each on 16 vCPUs (AMD EPYC, Intel Xeon)."]}